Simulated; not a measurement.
{"formula": "K4Tl3Cl8", "space_group": "C2/m", "property": "plasma frequency and Fermi velocity", "method": {"name": "r²SCAN+rVV10", "program": "The DFT code and BoltzTraP2 26.3.1", "known_error": "In our tests on 28 metals, its plasma frequencies missed the measured ones by 13% in the median and were mostly too high, most of all in the magnets Fe and FeSn, at 1.7 and 2.6 times the measured."}, "notes": ["BoltzTraP2 interpolated the bands from 6992 irreducible k-points. The sums over the Fermi surface are at 300 K, without spin–orbit coupling. The plasma frequency is Drude's, unscreened. All electrons are taken to have one mean free path λ, which isn't calculated. Correlations that make electrons heavier are left out."], "values": {"plasma_frequency_eV": 1.66, "rms_fermi_velocity_1e5_m_per_s": 2.33, "resistivity_times_mean_free_path_1e-16_ohm_m2": 63.3, "lowest_plasma_frequency_eV": 1.25, "highest_plasma_frequency_eV": 1.93, "resistivity_times_mean_free_path_along_best_axis_1e-16_ohm_m2": 45.9, "resistivity_times_mean_free_path_along_worst_axis_1e-16_ohm_m2": 95.4}, "structure": {"cell": {"a": 12.171, "b": 12.267, "c": 8.667, "beta": 134.06}, "sites": [["K", "2a", 0, 0, 0], ["K", "2d", 0, 0.5, 0.5], ["K", "4e", 0.25, 0.25, 0], ["Tl", "2b", 0, 0.5, 0], ["Tl", "4f", 0.25, 0.25, 0.5], ["Cl", "4g", 0, 0.2471, 0], ["Cl", "4h", 0, 0.2507, 0.5], ["Cl", "4i", 0.2471, 0, 0.4967], ["Cl", "4i", 0.2586, 0, 0.0162]], "relaxed_in": "r²SCAN+rVV10", "starting_structure": "a calculated one from the Alexandria database"}, "ground_state": {"method": "r²SCAN+rVV10", "program": "dft", "energy_above_hull_meV_per_atom": 87, "magnetic_order": "none"}, "notes_on_the_results": {"notes": ["The plasma frequency is 1.93 eV along a, 1.72 along b and 1.25 normal to the ab plane, with a root mean square of 1.66. On their own k-mesh, these sums have 0.60 states per eV and atom at the Fermi level.", "The resistivity times λ is 45.9 × 10⁻¹⁶ Ω m² at 6° from a, 66.0 along b and 95.4 at 6° from the normal to the ab plane, with a harmonic mean of 63.3."]}, "run_times": {"this_property": ["r²SCAN+rVV10 single point with band energies, 24 runs (15 atoms, 5×5×5 k-mesh): from 18 s (bands at 56 k-points) to 77 s (bands at 699 k-points) on 16 vCPUs, summing to 18 min.", "BoltzTraP2, band interpolation and Boltzmann transport, 5 runs (15 atoms, 3 bands): from 2 s (56 irreducible k-points) to 25 s (2,431 irreducible k-points) on 4 vCPUs (Intel Xeon), summing to 35 s.", "BoltzTraP2, band interpolation and Boltzmann transport (15 atoms, 3 bands, 6,992 irreducible k-points): 1.9 min on 32 vCPUs (Intel Xeon).", "Together these used 5.9 vCPU-hours."]}}